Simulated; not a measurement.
{"formula": "YbCoO3", "space_group": "Pnma", "property": "electric field gradients and quadrupole couplings", "method": {"name": "r²SCAN+U (U = 2.3 eV on Co)", "program": "dft", "known_error": "In our tests on 74 crystals, none a known magnet or with a U, 83 quadrupole couplings lay typically 10% from the measured ones, but small ones can be far off, and in four salts with nearly degenerate d orbitals Fe's Mössbauer splittings were mostly 1.6 to 3 times too large."}, "notes": ["The gradients are for atoms at rest. Vzz is the tensor's principal value of largest size. A coupling is the size of eQVzz/h, for the isotope's tabulated quadrupole moment Q (Stone, IAEA, INDC(NDS)-0833, 2021). A site's number counts its element's sites in the structure's order.", "Spin–orbit coupling is left out, which can move the gradients at and beside Yb. In our tests it moved some heavy elements' by next to nothing, and Bi's in Bi₂Se₃ by over half.", "The remaining notes are on the crystal's structure and ground state.", "r²SCAN binds trivalent Yb too weakly, by about 0.6 eV for each Yb atom beyond its usual error, and divalent YbCl₂ by 0.4, in our tests against measurement. It also puts Yb's filled 4f levels too high, which narrows the gap of a compound of divalent Yb or closes it.", "Beside the open 4f shell of trivalent Ce, Eu or Yb, the gap in r²SCAN+U usually opens at the 4f levels, and was 4 to 8 times too narrow in our tests on five oxides.", "r²SCAN+U can choose the wrong magnetic order, or give one to a crystal that really has none."], "caution": "The crystal's structure or ground state is in some doubt; see the notes after the results.", "values": {"sites": {"Yb": {"Vzz_1e21_V_per_m2": null}, "Co": {"Vzz_1e21_V_per_m2": -2.58, "asymmetry": 0.24, "isotope": "59Co", "quadrupole_coupling_size_MHz": 26.2, "highest_NQR_line_MHz": 5.58}, "O1": {"Vzz_1e21_V_per_m2": 9.06, "asymmetry": 0.42, "isotope": "17O", "quadrupole_coupling_size_MHz": 5.61, "highest_NQR_line_MHz": 1.63}, "O2": {"Vzz_1e21_V_per_m2": 9.1, "asymmetry": 0.12, "isotope": "17O", "quadrupole_coupling_size_MHz": 5.63, "highest_NQR_line_MHz": 1.69}}}, "structure": {"cell": {"a": 5.402, "b": 7.304, "c": 5.117}, "sites": [["Yb", "4c", 0.0706, 0.25, 0.4818], ["Co", "4a", 0, 0, 0], ["O", "4c", 0.4668, 0.25, 0.6052], ["O", "8d", 0.1977, 0.5526, 0.6916]], "relaxed_in": "r²SCAN+U (U = 2.3 eV on Co)", "starting_structure": "a measured one from the Crystallography Open Database"}, "ground_state": {"method": "r²SCAN+U", "program": "dft", "energy_above_hull_meV_per_atom": 26, "magnetic_order": "ferromagnetic", "kind_of_order_is_decided_in_this_method": false}, "notes_on_the_results": {"notes": ["In 10²¹ V/m², Vzz comes out as −15.4 (asymmetry 0.46) at Yb. That isn't given as a value, since the f shell may be partly filled, and this calculation can't be relied on for which of its orbitals are filled.", "By Löwdin's projections, Co's d orbitals hold 7.22 electrons, and dxy + dx²−y² − (dxz + dyz)/2 − dz² is −0.05, with z along the axis of Vzz. These counts move charge from anions to cations, so they compare only between sites with like neighbours, and to about 0.03 electron. A positive imbalance makes Vzz more positive, but uneven p orbitals, which aren't counted, often outweigh it.", "The gradients are those of the magnetic state, whose order, uneven filling of the orbitals or slight distortion can give a site a gradient or an asymmetry that the structure's symmetry forbids. Where it makes a site's atoms differ, the largest is given. Vzz runs from −2.58 to −2.09 at Co and from −15.4 to −14.8 at Yb. An NQR line leaves out the hyperfine field of that order, which would split it.", "The remaining notes are on the crystal's structure and ground state.", "The magnetic order is undecided, since no other order was obtained on this structure.", "A distortion to a lower symmetry shifts atoms by up to 0.02 Å, which is averaged out in the structure that is given."]}, "run_times": {"this_property": ["r²SCAN+U single point with electric field gradients (40 atoms, 48 k-points, spin-polarised): 18 min on 16 vCPUs (AMD EPYC).", "r²SCAN+U single point (40 atoms, 48 k-points, spin-polarised): 16 min on 16 vCPUs (AMD EPYC).", "Together these used 9.0 vCPU-hours."]}}